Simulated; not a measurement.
{"formula": "Cs2AgNbS4", "space_group": "Fddd", "property": "Seebeck coefficient against doping and temperature", "of": {"carriers": "holes"}, "method": {"name": "Boltzmann equation at a constant relaxation time, on r²SCAN's bands with spin–orbit coupling and without rVV10", "program": "The DFT code and BoltzTraP2 26.3.1", "known_error": "In our only tests with gaps over 1 eV in r²SCAN, on three oxides and TiCoSb, whose gaps reach 2.2 eV, it fell short of all 14 measured coefficients, typically by a third. Our checks add no k-points between the lines that a note describes, so a value can occasionally be off by several times what they show, above all where many bands cross near an edge, as in a supercell."}, "notes": ["Each mass is that of one parabolic band with as many holes and the same conductivity or Seebeck coefficient.", "While one sign of carrier conducts, the coefficient depends on how the relaxation time changes with energy, and not on its length. The second set of values has scattering in proportion to the density of states, which in doped crystals missed measurements by more, nearly always falling short, and sometimes had the wrong sign.", "Doping only moves the Fermi level in the static crystal's bands, which is crude at 10²¹ per cm³. Phonon drag and polarons are left out, and whether the crystal can be so doped or so heated isn't calculated.", "The remaining notes are on the crystal's structure and ground state.", "r²SCAN+rVV10 puts Cu's and Ag's filled d levels too high, so such a compound's gap is typically 0.6 to 1.1 eV too narrow, and can close."], "caution": "Some of these results are doubtful; see the notes after them.", "values": {"net_doping_per_cm3": [1e+18, 1e+19, 1e+20, 1e+21], "seebeck_coefficient_microvolt_per_K": {"300 K": [696, 497, 300, 107], "600 K": [756, 557, 359, 162], "900 K": [790, 591, 393, 196]}, "seebeck_coefficient_with_scattering_by_density_of_states_microvolt_per_K": {"300 K": [679, 481, 288, 116], "600 K": [744, 546, 348, 148], "900 K": [774, 576, 377, 178]}, "seebeck_coefficient_by_axis_microvolt_per_K": {"a": {"300 K": [707, 508, 311, 114], "600 K": [763, 565, 366, 168], "900 K": [795, 597, 398, 200]}, "b": {"300 K": [652, 454, 255, 58], "600 K": [708, 510, 311, 117], "900 K": [744, 546, 348, 152]}, "c": {"300 K": [670, 472, 278, 108], "600 K": [749, 550, 353, 160], "900 K": [790, 591, 393, 198]}}, "conductivity_over_relaxation_time_1e18_per_ohm_m_s": {"300 K": [0.012, 0.12, 1.2, 11], "600 K": [0.011, 0.11, 1.1, 10], "900 K": [0.0098, 0.098, 0.97, 9.2]}, "conductivity_over_relaxation_time_by_axis_1e18_per_ohm_m_s": {"a": {"300 K": [0.03, 0.3, 3.0, 29], "600 K": [0.028, 0.28, 2.8, 27], "900 K": [0.026, 0.26, 2.6, 25]}, "b": {"300 K": [0.0071, 0.071, 0.68, 4.3], "600 K": [0.0043, 0.043, 0.42, 3.2], "900 K": [0.0031, 0.031, 0.3, 2.5]}, "c": {"300 K": [0.00052, 0.0052, 0.05, 0.4], "600 K": [0.00041, 0.0041, 0.041, 0.37], "900 K": [0.00036, 0.0036, 0.036, 0.33]}}, "fermi_level_below_the_valence_band_top_eV": {"300 K": [-0.15, -0.09, -0.03, 0.06], "600 K": [-0.35, -0.23, -0.11, 0.04], "900 K": [-0.56, -0.38, -0.2, 0.0]}, "conductivity_mass_in_electron_masses": {"300 K": [2.3, 2.3, 2.3, 2.5], "600 K": [2.6, 2.6, 2.6, 2.7], "900 K": [2.9, 2.9, 2.9, 3.1]}, "seebeck_mass_in_electron_masses": {"300 K": [4.8, 4.8, 4.7, 3.9], "600 K": [3.8, 3.8, 3.8, 3.4], "900 K": [3.3, 3.3, 3.3, 3.1]}, "highest_power_factor_over_relaxation_time_1e10_W_per_m_K2_s": {"300 K": 16, "600 K": 27, "900 K": 35}, "doping_at_that_power_factor_per_cm3": {"300 K": 4e+20, "600 K": 8e+20, "900 K": 1e+21}, "seebeck_coefficient_at_that_power_factor_microvolt_per_K": {"300 K": 174, "600 K": 178, "900 K": 196}, "gap_of_these_bands_eV": 2.51}, "structure": {"origin_choice": 2, "cell": {"a": 5.934, "b": 14.034, "c": 24.375}, "sites": [["Cs", "16g", 0.125, 0.125, 0.4453], ["Ag", "8a", 0.125, 0.125, 0.125], ["Nb", "8b", 0.125, 0.125, 0.625], ["S", "32h", 0.0924, 0.2786, 0.9297]], "relaxed_in": "r²SCAN+rVV10", "starting_structure": "a measured one from the Crystallography Open Database"}, "ground_state": {"method": "r²SCAN+rVV10", "program": "dft", "energy_above_hull_meV_per_atom": 0, "magnetic_order": "none"}, "notes_on_the_results": {"notes": ["The bands have a gap of 2.51 eV, against a gap of 2.52 eV without spin–orbit coupling.", "The sums count the calculated bands' states within 1.2 eV of the band edges, with BoltzTraP2's limit on the Fermi function's argument (fd._FD_XMAX) set to 60. For the second set, our script finds the mean squared velocity at each energy in bins of 0.005 meV, on up to eight randomly shifted k-meshes.", "BoltzTraP2 interpolated the bands from 482 k-points that symmetry leaves distinct, and misses further points near the edges by about 3 meV. The crystal's lattice planes lie up to 12.2 Å apart, so each k-point near a band edge was put on a line of 16 across the zone, at right angles to those planes. As a check, the sums were repeated with lines of half as many, and with a Fourier series that is smoother from one line to the next, each time with other random shifts. That changes the given tables of Seebeck coefficients and conductivities by 2% or less, with a coefficient's size taken as at least 86 μV/K and at most 500.", "The values without an axis are for grains of all orientations side by side. It can conduct under 5% as well along c as it does at best, so the coefficient there is of little use.", "The highest power factor is sought among the dopings of 10¹⁷ to 10²¹ per cm³ that give the coefficient the carriers' own sign, and leave the Fermi level within 0.5 eV of the gap. At 900 K it is still rising at one of those limits."]}, "run_times": {"this_property": ["r²SCAN single point, 2 runs (16 atoms): 16 s (20 k-points) and 28 s (80 k-points) on 4 vCPUs (AMD EPYC).", "r²SCAN single point with band energies, 3 runs (16 atoms, 20 k-points): from 11 s (bands at 29 k-points) to 14 s (bands at 40 k-points) on 16 vCPUs (AMD EPYC), summing to 38 s.", "r²SCAN single point with band energies (16 atoms, 20 k-points, bands at 15 k-points): 21 s on 4 vCPUs (AMD EPYC).", "r²SCAN+SOC single point with band energies, 3 runs (16 atoms, 20 k-points): from 24 s (bands at 30 k-points) to 50 s (bands at 108 k-points) on 16 vCPUs (AMD EPYC), summing to 1.7 min.", "r²SCAN+SOC single point with band energies, 2 runs (16 atoms, 20 k-points): 4.0 min (bands at 184 k-points) and 5.5 min (bands at 183 k-points) on 16 vCPUs (Intel Xeon).", "BoltzTraP2, band interpolation and Boltzmann transport, 3 runs (16 atoms, 17 bands): from 12 s (262 irreducible k-points) to 17 s (482 irreducible k-points) on 4 vCPUs (AMD EPYC), summing to 44 s.", "Together these used 3.3 vCPU-hours."]}}